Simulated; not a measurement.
{"formula": "Nb3Bi", "space_group": "Pm-3n", "property": "surface energy and work function", "of": {"face": "(2 1 1)", "termination": "Nb, with NbBi at 0.55 Å beneath it as cut"}, "method": {"name": "r²SCAN on a slab", "program": "dft", "known_error": "In our r²SCAN tests, work functions were 0.2 eV too low on average and up to 0.7 (37 faces of 16 crystals), and five elements' mean surface energies within 21% of measurement; compounds' are untested."}, "notes": ["The surface stress is rough: in our test on one face of a metal, it went from 0.8 to 1.9 N/m with the mesh and the thickness.", "The cut breaks 28.5 Nb–Nb (2.68 to 3.28 Å) and 22.8 Nb–Bi (2.99 Å) bonds per nm², for the two new faces together.", "The slab is bare and stoichiometric. A learned potential (PET-OMat) chose its cut and starting positions, from which r²SCAN relaxed it. A reconstruction may have been missed, and no other thickness was tried.", "The values leave out spin–orbit coupling."], "values": {"surface_energy_J_per_m2": 1.82, "work_function_eV": 3.78, "tensile_surface_stress_averaged_over_directions_N_per_m": 1.7, "outer_atoms_move_out_from_slab_middle_A": {"Nb": -0.35}}, "structure": {"cell": {"a": 5.354}, "sites": [["Nb", "6c", 0.25, 0, 0.5], ["Bi", "2a", 0, 0, 0]], "relaxed_in": "r²SCAN", "starting_structure": "a calculated one from the Materials Project", "slab": {"atoms": 40, "thickness_A": 10.9, "surface_cell": {"a": 7.57, "b": 9.27, "gamma": 90.0}}}, "ground_state": {"method": "r²SCAN", "program": "dft", "energy_above_hull_meV_per_atom": 0, "magnetic_order": "none"}, "run_times": {"this_property": ["The learned potential PET-OMat, first guess at the structure, which DFT may not use (8 atoms): 9 s on 4 vCPUs (AMD EPYC).", "The learned potential PET-OMat, screening and relaxations of candidate slabs, 3 runs (at most 112 atoms): from 39 s (1 face) to 2.3 min (8 faces) on 16 vCPUs, summing to 4.1 min.", "r²SCAN relaxation in a fixed cell (40 atoms, 20 k-points, cell with vacuum, 6 steps): 84 s on 16 vCPUs (Intel Xeon).", "r²SCAN relaxation in a fixed cell (24 atoms, 35 k-points, cell with vacuum, 6 steps): 3.3 min on 4 vCPUs (Intel Xeon Platinum 8175M).", "r²SCAN single point (40 atoms, 48 k-points, cell with vacuum): 90 s on 16 vCPUs (Intel Xeon).", "r²SCAN single point (24 atoms, 88 k-points, cell with vacuum): 86 s on 4 vCPUs (AMD EPYC).", "r²SCAN single point, 7 runs: from 44 s (8 atoms, 1,573 k-points) to 2.4 min (24 atoms, 88 k-points, cell with vacuum) on 4 vCPUs, summing to 10 min.", "r²SCAN relaxation in a fixed cell, 3 runs (cell with vacuum, 6 steps): from 80 s (24 atoms, 35 k-points) to 4.9 min (48 atoms, 25 k-points) on 4 vCPUs, summing to 11 min.", "Together these used 3.6 vCPU-hours.", "These runs were for 5 cuts of its faces together."]}}